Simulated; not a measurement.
{"formula": "Tl8NpSe6", "space_group": "R-3", "property": "electric field gradients and quadrupole couplings", "method": {"name": "r²SCAN+rVV10", "program": "dft", "known_error": "In our tests on 74 crystals, none a known magnet or with a U, 83 quadrupole couplings lay typically 10% from the measured ones, but small ones can be far off, and in four salts with nearly degenerate d orbitals Fe's Mössbauer splittings were mostly 1.6 to 3 times too large."}, "notes": ["The gradients are for atoms at rest. Vzz is the tensor's principal value of largest size. A site's number counts its element's sites in the structure's order.", "Spin–orbit coupling is left out, which can move the gradients at and beside Tl and Np. In our tests it moved some heavy elements' by next to nothing, and Bi's in Bi₂Se₃ by over half.", "We haven't compared a gradient at Tl1 and Tl2 with measurement, so the known error doesn't cover it.", "The gradients are those of the magnetic state, whose order, uneven filling of the orbitals or slight distortion can give a site a gradient or an asymmetry that the structure's symmetry forbids. Where it makes a site's atoms differ, the largest is given.", "The remaining notes are on the crystal's structure and ground state.", "A partly filled 5f shell has several states in r²SCAN, and a calculation can end in one that is up to 0.1 eV per atom above the lowest, with another gap and another ranking of the magnetic orders.", "The ground state's moments on neptunium are the spins alone, without the orbital moments that spin–orbit coupling brings. The real moments on neptunium, and their order, may be quite different, or they may vanish.", "r²SCAN puts the filled 5f levels of neptunium too high and the empty ones too low, so the real gap may be much wider than r²SCAN's.", "r²SCAN+rVV10 can choose the wrong magnetic order, or give one to a crystal that really has none."], "values": {"sites": {"Tl1": {"Vzz_1e21_V_per_m2": 1.85, "asymmetry": 0.01}, "Tl2": {"Vzz_1e21_V_per_m2": 17.8, "asymmetry": 0.74}, "Np": {"Vzz_1e21_V_per_m2": null}, "Se": {"Vzz_1e21_V_per_m2": 6.16, "asymmetry": 0.77, "Vzz_axis": "at right angles to c"}}}, "structure": {"cell": {"a": 7.653, "c": 27.917}, "sites": [["Tl", "6c", 0, 0, 0.331], ["Tl", "18f", 0.0061, 0.3228, 0.2132], ["Np", "3a", 0, 0, 0], ["Se", "18f", 0.0133, 0.3033, 0.0614]], "relaxed_in": "r²SCAN+rVV10", "starting_structure": "a calculated one from the Alexandria database"}, "ground_state": {"method": "r²SCAN+rVV10", "program": "dft", "energy_above_hull_meV_per_atom": 24, "magnetic_order": "antiferromagnetic"}, "notes_on_the_results": {"notes": ["In 10²¹ V/m², Vzz comes out as −8.26 (asymmetry 0.01) at Np. That isn't given as a value, since the f shell may be partly filled, and this calculation can't be relied on for which of its orbitals are filled.", "By Löwdin's projections, Se's p orbital along the axis of Vzz holds 1.45 electrons, and the two across it 1.51 each on average. These counts move charge from anions to cations, so they compare only between sites with like neighbours, and to about 0.03 electron. In our tests an imbalance of under 0.2 electron followed the gradient poorly."]}, "run_times": {"this_property": ["r²SCAN+rVV10 single point with electric field gradients (30 atoms, 48 k-points, spin-polarised): 6.6 min on 16 vCPUs (Intel Xeon).", "r²SCAN+rVV10 single point (30 atoms, 48 k-points, spin-polarised): 8.7 min on 16 vCPUs (Intel Xeon).", "Together these used 4.1 vCPU-hours."]}}